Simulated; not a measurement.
{"formula": "Ca2ScMoO6", "space_group": "P2_1/c", "property": "infrared spectrum", "method": {"name": "r²SCAN+U (U = 2.7 eV on Mo), from the harmonic vibrations at Γ and the Born charges, with those charges from Berry phases, and with the electronic permittivity in HSE06", "program": "dft", "known_error": "In our tests of r²SCAN on 200 measured infrared and Raman lines of 41 crystals, half of the frequencies were within 1.6% and nine in ten within 7%, soft ones worst, but no intensity was compared with a measurement; none of those tests was on a magnet."}, "notes": ["In our tests HSE06's electronic permittivity was 5% below the measured one in MnO, and 7 to 25% below PBEsol+U's in four oxides.", "By symmetry, the optical modes are 12Ag + 12Bg, seen in Raman spectra alone; and 17Au + 16Bu, seen in infrared spectra alone.", "Only a few kinds of bond are examined in naming a mode's motion, so it may also stretch others.", "The lines are at their harmonic, transverse frequencies. Stability away from Γ wasn't calculated. Intensities are areas, averaged over directions and for a mole of the formula as it's written. A relative one has the largest as 100, and is null where symmetry forbids the line. Brackets give the direction of the field that is absorbed. Only the main shares of the kinetic energy are given.", "The remaining notes are on the crystal's structure and ground state.", "The gap in r²SCAN+U may be too narrow, but a U on Mo or W can also open a gap in a crystal that is really a metal.", "r²SCAN+U can choose the wrong magnetic order, or give one to a crystal that really has none.", "A U can give moments to a compound with one d electron that really has none, as it does the metal SrVO₃, and VO₂, whose ions really pair."], "caution": "Some of these results are doubtful; see the notes after them.", "structure": {"cell": {"a": 5.444, "b": 5.632, "c": 9.607, "beta": 125.09}, "sites": [["Ca", "4e", 0.2431, 0.0535, 0.7518], ["Sc", "2a", 0, 0, 0], ["Mo", "2d", 0.5, 0, 0.5], ["O", "4e", 0.1685, 0.1877, 0.455], ["O", "4e", 0.2554, 0.7047, 0.4485], ["O", "4e", 0.3497, 0.0333, 0.2554]], "relaxed_in": "r²SCAN+U (U = 2.7 eV on Mo)", "starting_structure": "a calculated one from the Alexandria database"}, "values": {"infrared_active_lines": 33, "strongest_line_cm-1": 235, "its_intensity_km_per_mol": 1400, "total_intensity_km_per_mol": 13663, "highest_polar_longitudinal_frequency_cm-1": 777, "lines": [{"frequency_cm-1": 121, "symmetry": "Au (∥ b)", "relative_intensity": 3, "raman_active": false, "kinetic_energy": "Mo 44%, O 29%, Ca 20%"}, {"frequency_cm-1": 125, "symmetry": "Bu (⊥ b)", "relative_intensity": 14, "raman_active": false, "kinetic_energy": "O 40%, Mo 38%, Ca 18%"}, {"frequency_cm-1": 141, "symmetry": "Bu (⊥ b)", "relative_intensity": 17, "raman_active": false, "kinetic_energy": "Ca 55%, O 31%"}, {"frequency_cm-1": 143, "symmetry": "Au (∥ b)", "relative_intensity": 7, "raman_active": false, "kinetic_energy": "Ca 59%, O 22%"}, {"frequency_cm-1": 143, "symmetry": "Ag", "relative_intensity": null, "raman_active": true, "kinetic_energy": "O 68%, Ca 32%"}, {"frequency_cm-1": 158, "symmetry": "Bu (⊥ b)", "relative_intensity": 42, "raman_active": false, "kinetic_energy": "Sc 37%, Ca 30%, O 18%"}, {"frequency_cm-1": 167, "symmetry": "Au (∥ b)", "relative_intensity": 2, "raman_active": false, "kinetic_energy": "Mo 53%, O 18%, Sc 16%"}, {"frequency_cm-1": 174, "symmetry": "Ag", "relative_intensity": null, "raman_active": true, "kinetic_energy": "Ca 86%"}, {"frequency_cm-1": 174, "symmetry": "Au (∥ b)", "relative_intensity": 0, "raman_active": false, "kinetic_energy": "Ca 63%, Mo 19%"}, {"frequency_cm-1": 180, "symmetry": "Ag", "relative_intensity": null, "raman_active": true, "kinetic_energy": "Ca 79%, O 21%"}, {"frequency_cm-1": 181, "symmetry": "Bg", "relative_intensity": null, "raman_active": true, "kinetic_energy": "Ca 59%, O 41%"}, {"frequency_cm-1": 184, "symmetry": "Bg", "relative_intensity": null, "raman_active": true, "kinetic_energy": "O 52%, Ca 48%"}, {"frequency_cm-1": 198, "symmetry": "Bu (⊥ b)", "relative_intensity": 21, "raman_active": false, "kinetic_energy": "Ca 48%, O 35%"}, {"frequency_cm-1": 208, "symmetry": "Bg", "relative_intensity": null, "raman_active": true, "kinetic_energy": "O 65%, Ca 35%"}, {"frequency_cm-1": 210, "symmetry": "Au (∥ b)", "relative_intensity": 2, "raman_active": false, "kinetic_energy": "O 52%, Sc 23%, Ca 15%"}, {"frequency_cm-1": 221, "symmetry": "Au (∥ b)", "relative_intensity": 32, "raman_active": false, "kinetic_energy": "Ca 37%, O 31%, Sc 26%"}, {"frequency_cm-1": 224, "symmetry": "Bg", "relative_intensity": null, "raman_active": true, "kinetic_energy": "Ca 56%, O 44%"}, {"frequency_cm-1": 235, "symmetry": "Au (∥ b)", "relative_intensity": 30, "raman_active": false, "kinetic_energy": "Sc 30%, O 30%, Ca 23%"}, {"frequency_cm-1": 235, "symmetry": "Bu (⊥ b)", "relative_intensity": 100, "raman_active": false, "kinetic_energy": "O 32%, Sc 24%, Mo 23%"}, {"frequency_cm-1": 242, "symmetry": "Bg", "relative_intensity": null, "raman_active": true, "kinetic_energy": "Ca 72%, O 28%"}, {"frequency_cm-1": 255, "symmetry": "Ag", "relative_intensity": null, "raman_active": true, "kinetic_energy": "Ca 75%, O 25%"}, {"frequency_cm-1": 272, "symmetry": "Bu (⊥ b)", "relative_intensity": 88, "raman_active": false, "kinetic_energy": "O 33%, Mo 29%, Sc 29%"}, {"frequency_cm-1": 274, "symmetry": "Au (∥ b)", "relative_intensity": 0, "raman_active": false, "kinetic_energy": "O 84%"}, {"frequency_cm-1": 278, "symmetry": "Ag", "relative_intensity": null, "raman_active": true, "kinetic_energy": "O 95%"}, {"frequency_cm-1": 285, "symmetry": "Bu (⊥ b)", "relative_intensity": 27, "raman_active": false, "kinetic_energy": "O 59%, Ca 23%"}, {"frequency_cm-1": 286, "symmetry": "Au (∥ b)", "relative_intensity": 71, "raman_active": false, "kinetic_energy": "O 47%, Sc 47%"}, {"frequency_cm-1": 295, "symmetry": "Ag", "relative_intensity": null, "raman_active": true, "kinetic_energy": "O 84%, Ca 16%"}, {"frequency_cm-1": 304, "symmetry": "Bu (⊥ b)", "relative_intensity": 15, "raman_active": false, "kinetic_energy": "O 49%, Sc 29%, Ca 20%"}, {"frequency_cm-1": 309, "symmetry": "Au (∥ b)", "relative_intensity": 74, "raman_active": false, "kinetic_energy": "O 72%"}, {"frequency_cm-1": 316, "symmetry": "Bu (⊥ b)", "relative_intensity": 24, "raman_active": false, "kinetic_energy": "O 57%, Sc 23%"}, {"frequency_cm-1": 319, "symmetry": "Bg", "relative_intensity": null, "raman_active": true, "kinetic_energy": "O 85%"}, {"frequency_cm-1": 335, "symmetry": "Au (∥ b)", "relative_intensity": 9, "raman_active": false, "kinetic_energy": "O 57%, Ca 23%"}, {"frequency_cm-1": 345, "symmetry": "Ag", "relative_intensity": null, "raman_active": true, "kinetic_energy": "O 93%"}, {"frequency_cm-1": 358, "symmetry": "Bg", "relative_intensity": null, "raman_active": true, "kinetic_energy": "O 92%"}, {"frequency_cm-1": 366, "symmetry": "Bu (⊥ b)", "relative_intensity": 19, "raman_active": false, "kinetic_energy": "Sc 34%, Mo 33%, O 31%"}, {"frequency_cm-1": 375, "symmetry": "Au (∥ b)", "relative_intensity": 1, "raman_active": false, "kinetic_energy": "Sc 39%, Mo 30%, O 27%"}, {"frequency_cm-1": 388, "symmetry": "Bu (⊥ b)", "relative_intensity": 56, "raman_active": false, "kinetic_energy": "O 56%, Mo 23%, Sc 18%"}, {"frequency_cm-1": 391, "symmetry": "Bu (⊥ b)", "relative_intensity": 22, "raman_active": false, "kinetic_energy": "O 57%, Sc 27%"}, {"frequency_cm-1": 423, "symmetry": "Ag", "relative_intensity": null, "raman_active": true, "kinetic_energy": "O 100%"}, {"frequency_cm-1": 425, "symmetry": "Ag", "relative_intensity": null, "raman_active": true, "kinetic_energy": "O 100%"}, {"frequency_cm-1": 425, "symmetry": "Bg", "relative_intensity": null, "raman_active": true, "kinetic_energy": "O 97%"}, {"frequency_cm-1": 435, "symmetry": "Bu (⊥ b)", "relative_intensity": 5, "raman_active": false, "kinetic_energy": "O 61%, Sc 18%"}, {"frequency_cm-1": 438, "symmetry": "Au (∥ b)", "relative_intensity": 3, "raman_active": false, "kinetic_energy": "O 56%, Sc 22%, Mo 16%"}, {"frequency_cm-1": 452, "symmetry": "Bg", "relative_intensity": null, "raman_active": true, "kinetic_energy": "O 100%"}, {"frequency_cm-1": 468, "symmetry": "Au (∥ b)", "relative_intensity": 3, "raman_active": false, "kinetic_energy": "O 81%, Sc 16%"}, {"frequency_cm-1": 509, "symmetry": "Bu (⊥ b)", "relative_intensity": 31, "raman_active": false, "kinetic_energy": "O 94%", "motion": "stretches Mo–O"}, {"frequency_cm-1": 519, "symmetry": "Au (∥ b)", "relative_intensity": 61, "raman_active": false, "kinetic_energy": "O 95%", "motion": "stretches Mo–O"}, {"frequency_cm-1": 527, "symmetry": "Bu (⊥ b)", "relative_intensity": 82, "raman_active": false, "kinetic_energy": "O 97%", "motion": "stretches Mo–O"}, {"frequency_cm-1": 533, "symmetry": "Au (∥ b)", "relative_intensity": 18, "raman_active": false, "kinetic_energy": "O 79%, Mo 16%", "motion": "stretches Mo–O"}, {"frequency_cm-1": 551, "symmetry": "Ag", "relative_intensity": null, "raman_active": true, "kinetic_energy": "O 100%", "motion": "stretches Mo–O"}, {"frequency_cm-1": 557, "symmetry": "Bg", "relative_intensity": null, "raman_active": true, "kinetic_energy": "O 99%", "motion": "stretches Mo–O"}, {"frequency_cm-1": 564, "symmetry": "Bu (⊥ b)", "relative_intensity": 85, "raman_active": false, "kinetic_energy": "O 88%", "motion": "stretches Mo–O"}, {"frequency_cm-1": 566, "symmetry": "Au (∥ b)", "relative_intensity": 12, "raman_active": false, "kinetic_energy": "O 83%", "motion": "stretches Mo–O"}, {"frequency_cm-1": 573, "symmetry": "Ag", "relative_intensity": null, "raman_active": true, "kinetic_energy": "O 100%", "motion": "stretches Mo–O"}, {"frequency_cm-1": 704, "symmetry": "Bg", "relative_intensity": null, "raman_active": true, "kinetic_energy": "O 98%", "motion": "stretches Mo–O"}, {"frequency_cm-1": 764, "symmetry": "Bg", "relative_intensity": null, "raman_active": true, "kinetic_energy": "O 100%", "motion": "stretches Mo–O"}, {"frequency_cm-1": 789, "symmetry": "Ag", "relative_intensity": null, "raman_active": true, "kinetic_energy": "O 100%", "motion": "stretches Mo–O"}]}, "ground_state": {"method": "r²SCAN+U", "program": "dft", "energy_above_hull_meV_per_atom": 0, "magnetic_order": "ferromagnetic", "kind_of_order_is_decided_in_this_method": false}, "notes_on_the_results": {"notes": ["The second strongest line, at 272 cm⁻¹, is 88% as strong as the strongest, so a small error could make them change places.", "The Born charges, as means over directions and each element's atoms, are 2.42 for Ca, 4.81 for Sc, 6.60 for Mo and −2.71 for O. A line's dipole needn't follow from the mean Born charges, since their principal values run from −4.68 to −1.59 for O.", "The remaining notes are on the crystal's structure and ground state.", "The magnetic order is undecided, since the lowest states are too close to rank with confidence.", "The gap depends on the order: in r²SCAN+U and on the same k-points, another state, with opposed spins and no net moment, has a gap that is 0.37 eV wider."]}, "run_times": {"this_property": ["r²SCAN+U finite-difference Γ-point phonons with their ground state (20 atoms, 96 k-points, spin-polarised): 24 min on 16 vCPUs (Intel Xeon).", "r²SCAN+U single point with Berry-phase polarisation, 31 runs (20 atoms, 245 k-points, spin-polarised): 22 s to 3.4 min each on 16 vCPUs (Intel Xeon), summing to 64 min.", "HSE06 single point (20 atoms, 36 k-points, spin-polarised): 5.1 min on 16 vCPUs (Intel Xeon).", "HSE06 DFPT permittivity and Born charges with their ground state (20 atoms, 36 k-points, further k-points of its own for the field's response, spin-polarised): 13 min on 32 vCPUs (Intel Xeon).", "Together these used 32 vCPU-hours."]}}